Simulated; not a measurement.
{"formula": "Sr2Ir4AlSi3", "space_group": "P-4m2", "property": "relaxed structure and formation energy", "method": {"name": "r²SCAN", "program": "our DFT code", "known_error": "On alloys and other crystals with few anions or none in our tests, it missed measured formation enthalpies by 0.05 eV per atom and volumes by 1.5% on average. Its competing phases and elements may have used any of our builds. Put on one zero, their energies agreed within 0.13 meV per atom in nine of ten, but about one magnetic run in fifty ended in another state."}, "notes": ["A learned potential took the relaxation's first steps, and DFT finished it. No distortion of lower symmetry was looked for, except any that an order of spins or orbitals brings, so the crystal may be unstable against one.", "The values with spin–orbit coupling rest on a further run, with no atom moved. All the others leave it out. In our tests on six compounds, our DFT code and VASP differed by 0.01 eV per atom on average in the coupling's effect on the formation energy.", "The hull is built from a list of measured and predicted phases of these elements, in the same method. Most of those were relaxed by a learned potential and then loosely by DFT, which in a few left the potential's cell as it was.", "In our tests the cohesive energies of 22 transition metals missed by 0.4 eV per atom on average, and a compound carries its elements' errors in proportion.", "The states at the Fermi level are averaged over about 0.1 eV.", "A label such as Ir1 counts that element's sites, in the structure's order.", "The formation energy is relative to fcc Sr (ferromagnetic in r²SCAN, unlike the real metal; the moments lower that metal by about 8 meV per Sr atom), fcc Ir, fcc Al and diamond Si.", "Our list of phases has no other structure of this formula, so none was compared."], "structure": {"cell": {"a": 4.166, "c": 10.254}, "sites": [["Sr", "2g", 0, 0.5, 0.2486], ["Ir", "1a", 0, 0, 0], ["Ir", "1b", 0.5, 0.5, 0], ["Ir", "2g", 0, 0.5, 0.6318], ["Al", "1c", 0.5, 0.5, 0.5], ["Si", "1d", 0, 0, 0.5], ["Si", "2g", 0, 0.5, 0.8791]], "relaxed_in": "r²SCAN", "before_relaxation": {"source": "a calculated one from the Alexandria database", "space_group": "P-4m2", "cell": {"a": 4.198, "c": 10.279}, "sites": [["Sr", "2g", 0, 0.5, 0.2489], ["Ir", "1a", 0, 0, 0], ["Ir", "1b", 0.5, 0.5, 0], ["Ir", "2g", 0, 0.5, 0.6322], ["Al", "1c", 0.5, 0.5, 0.5], ["Si", "1d", 0, 0, 0.5], ["Si", "2g", 0, 0.5, 0.8779]]}}, "values": {"formation_energy_eV_per_atom": -0.893, "energy_above_hull_meV_per_atom": 41, "cohesive_energy_eV_per_atom": 5.86, "band_gap_eV": 0.0, "states_at_fermi_level_per_eV_per_atom": 0.37, "unenhanced_sommerfeld_coefficient_mJ_per_K2_per_mol_of_atoms": 0.87, "density_g_per_cm3": 9.85, "volume_Å3_per_atom": 17.8, "magnetic_order": "none", "formation_energy_with_spin_orbit_eV_per_atom": -0.873, "band_gap_with_spin_orbit_eV": 0.0, "states_at_fermi_level_with_spin_orbit_per_eV_per_atom": 0.38, "dimensions_of_bonding": 3, "is_polar": false, "nearest_neighbours_Å": {"Ir–Si": 2.42, "Ir–Al": 2.48, "Sr–Ir": 3.19}, "neighbours": {"Sr": "8 Ir (4 at 3.19 and 4 at 3.29 Å), 6 Si (4 at 3.22 and 2 at 3.31 Å) and 2 Al at 3.31 Å [1 more Si at 3.79 Å]", "Ir1 and Ir2": "4 Si at 2.42 Å, 4 Ir at 2.95 Å and 4 Sr at 3.29 Å", "Ir3": "2 Al at 2.48 Å, 3 Si (2 at 2.48 and 1 at 2.54 Å) and 4 Sr at 3.19 Å", "Al": "4 Ir at 2.48 Å, 4 Si at 2.95 Å and 4 Sr at 3.31 Å", "Si1": "4 Ir at 2.48 Å, 4 Al at 2.95 Å and 4 Sr at 3.31 Å [distorted cuboctahedron]", "Si2": "5 Ir (4 at 2.42 and 1 at 2.54 Å) and 4 Sr at 3.22 Å [1 more Sr at 3.79 Å]"}, "shortest_distances_of_other_pairs_Å": {"Si–Si": 3.85}, "lowest_mixture_of_other_formulas": [{"formula": "SrIr2Si2", "space_group": "I4/mmm", "share_of_atoms": 0.5, "formation_energy_eV_per_atom": -0.959, "structure_is_by_analogy": true}, {"formula": "SrIrSi", "space_group": "P4/nmm", "share_of_atoms": 0.3, "formation_energy_eV_per_atom": -0.824, "structure_is_from": "OQMD"}, {"formula": "IrAl", "space_group": "Pm-3m", "share_of_atoms": 0.2, "formation_energy_eV_per_atom": -1.037, "structure_is_from": "the Materials Project"}], "energy_above_that_mixture_meV_per_atom": 41}, "notes_on_the_results": {"notes": ["No lower state came from starting with parallel or opposed spins."]}, "run_times": {"relaxation_and_ground_state": ["The learned potential PET-MAD, first guess at the structure, which DFT may not use (10 atoms): 16 s on 4 vCPUs (Intel Xeon).", "Our DFT code, r²SCAN single point, 8 runs (10 atoms): from 10 s (196 k-points, light settings) to 22 s (196 k-points, spin-polarised, light settings) on 4 vCPUs (AMD EPYC), summing to 2.1 min.", "Our DFT code, r²SCAN single point, 4 runs (20 atoms, spin-polarised, light settings): from 14 s (98 k-points) to 24 s (108 k-points) on 16 vCPUs (AMD EPYC), summing to 74 s.", "Our DFT code, r²SCAN relaxation (10 atoms, 256 k-points, 5 steps): 13 s on 16 vCPUs (AMD EPYC).", "Our DFT code, r²SCAN single point with band energies (10 atoms, 256 k-points, bands at 126 k-points): 15 s on 16 vCPUs (AMD EPYC).", "Our DFT code, r²SCAN single point with density of states (10 atoms, 147 k-points, 1,176-point k-mesh for the density of states): 15 s on 4 vCPUs (AMD EPYC).", "Our DFT code, r²SCAN+SOC single point with density of states (10 atoms, 147 k-points, 1,176-point k-mesh for the density of states): 33 s on 16 vCPUs (AMD EPYC).", "Together these used 47 vCPU-minutes."]}}